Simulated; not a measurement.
{"formula": "HfZr3Zn4", "space_group": "P4/mmm", "property": "optical response and colour of a metal", "method": {"name": "r²SCAN", "program": "dft", "known_error": "In our tests on 21 metals, its reflectance near 633 nm missed the measured one by 4 percentage points in the median, but by 19 to 28 in copper, TiN and AuAl₂, and in an earlier test by 38 in VN."}, "notes": ["The spectrum is that of independent particles, without local fields or spin–orbit coupling. The free electrons' damping isn't calculated, but taken as 0.1 eV. The transitions between bands are smeared by 0.1 eV, and their lifetimes, which would smooth peaks and dips, are left out.", "A reflectance is a flat surface's at normal incidence, and the colour is that of its mirror reflection in daylight. They and ε are means over polarisations. The film is free-standing and has that mean ε, and the sunlight is AM1.5G. The sphere is far smaller than the wavelength, and a value for a range is a mean over photon energy. The dip is the lowest clear local minimum from 390 to 750 nm, and its place is only rough.", "The lowest plasmon is taken as the first energy at which ε₁ rises through zero with an ε₂ under 2, or under 5 if that zero is sharp. The strongest peak of energy loss can lie far higher. Over 8 eV ε₁ often grazes zero, so the plasmon can be many eV wide, and another zero could have counted. Its energy hasn't been tested against measurement."], "structure": {"cell": {"a": 3.309, "c": 13.267}, "sites": [["Hf", "1a", 0, 0, 0], ["Zr", "1b", 0, 0, 0.5], ["Zr", "2g", 0, 0, 0.2483], ["Zn", "2h", 0.5, 0.5, 0.1207], ["Zn", "2h", 0.5, 0.5, 0.3743]], "relaxed_in": "r²SCAN", "starting_structure": "a calculated one from the Alexandria database"}, "values": {"unscreened_plasma_energy_of_free_electrons_eV": 1.98, "least_unscreened_plasma_energy_over_polarisations_eV": 1.79, "polarisation_of_plasmon_and_onset": "across c", "lowest_plasmon_eV": 15.39, "interband_onset_eV": null, "reflectance_percent": {"450 nm": 53, "550 nm": 57, "633 nm": 55, "650 nm": 54}, "permittivity_at_633_nm": {"ε1": 8.0, "ε2": 28}, "dip_in_reflectance": {"wavelength_nm": 410, "reflectance_percent": 49}, "interband_ε2": {"0.5 eV": 52, "0.75 eV": 40, "1 eV": 30, "1.25 eV": 24, "1.5 eV": 24, "2 eV": 28, "3 eV": 15, "5 eV": 6.4}, "colour_CIELAB": {"L*": 80, "a*": -3, "b*": 3, "C*": 4}, "sunlight_absorbed_by_an_opaque_piece_percent": 45, "daylight_through_a_10_nm_film_percent": 17, "width_of_hyperbolic_range_eV": 0.0, "absorption_of_a_small_sphere_in_water_um2_per_um3": {"400 to 700 nm": 13, "700 to 1350 nm": 4.4}, "mean_interband_ε2_from_800_to_2500_nm": 32}, "ground_state": {"method": "r²SCAN", "program": "dft", "energy_above_hull_meV_per_atom": 8, "magnetic_order": "none"}, "notes_on_the_results": {"notes": ["The free electrons' plasma energy is 1.98 eV (2.1 across c and 1.8 along c). The plasmon is given for light polarised across c, where the crystal conducts best. That polarisation's ε₁ first rises through zero at 0.26 eV, but with an ε₂ of 96 that is too damped to count as a plasmon. The lowest zero that is sharp, or has little loss, is the plasmon at 15.39 eV.", "For light polarised across c, the ε₂ of the transitions between bands is already over 1 at 0.3 eV, the lowest energy that is looked at, so no onset is given. A clear window, in which it stays under 1 just above the plasmon, is looked for only where the plasmon lies under 5 eV.", "The absorption of a small sphere of it in water has no strong, clear peak between 0.5 and 5 eV, but rises to 78 μm² per μm³ by 5 eV. The sphere's plasmon needs ε₁ near −3.5 and a small ε₂.", "From 3.01 eV to 3.10 eV, ε₁ is negative for one polarisation and positive for another. But to count as hyperbolic it has to be larger in size than ε₂ in both, and no such range is 0.05 eV wide. Within that stretch it comes nearest at 3.04 eV, where ε is 0.21 + 15i across c and −0.71 + 16i along c."]}, "run_times": {"this_property": ["r²SCAN single point with independent-particle optics (8 atoms, 392 k-points, 119 bands, k·p interpolation between the k-points): 80 s on 4 vCPUs (AMD EPYC)."]}}